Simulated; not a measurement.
{"formula": "La3MgGa2", "space_group": "P4/mmm", "property": "plasma frequency and Fermi velocity", "method": {"name": "r²SCAN", "program": "The DFT code and BoltzTraP2 26.3.1", "known_error": "In our tests on 28 metals, its plasma frequencies missed the measured ones by 13% in the median and were mostly too high, most of all in the magnets Fe and FeSn, at 1.7 and 2.6 times the measured."}, "notes": ["BoltzTraP2 interpolated the bands from 126 irreducible k-points. The sums over the Fermi surface are at 300 K, without spin–orbit coupling. The plasma frequency is Drude's, unscreened. All electrons are taken to have one mean free path λ, which isn't calculated. Correlations that make electrons heavier are left out."], "caution": "The crystal's structure or ground state is in some doubt; see the notes after the results.", "values": {"plasma_frequency_eV": 2.91, "rms_fermi_velocity_1e5_m_per_s": 3.98, "resistivity_times_mean_free_path_1e-16_ohm_m2": 25.4, "lowest_plasma_frequency_eV": 2.82, "highest_plasma_frequency_eV": 3.07, "resistivity_times_mean_free_path_along_best_axis_1e-16_ohm_m2": 20.5, "resistivity_times_mean_free_path_along_worst_axis_1e-16_ohm_m2": 28.8}, "structure": {"cell": {"a": 3.792, "c": 11.855}, "sites": [["La", "1a", 0, 0, 0], ["La", "2g", 0, 0, 0.3139], ["Mg", "1d", 0.5, 0.5, 0.5], ["Ga", "2h", 0.5, 0.5, 0.1652]], "relaxed_in": "r²SCAN", "starting_structure": "a calculated one from the Alexandria database"}, "ground_state": {"method": "r²SCAN", "program": "dft", "energy_above_hull_meV_per_atom": 71, "magnetic_order": "none"}, "notes_on_the_results": {"notes": ["The plasma frequency is 2.82 eV in the ab plane and 3.07 along c, with a root mean square of 2.91. On their own k-mesh, these sums have 0.58 states per eV and atom at the Fermi level.", "The resistivity times λ is 28.8 × 10⁻¹⁶ Ω m² in the ab plane and 20.5 along c, with a harmonic mean of 25.4.", "The remaining notes are on the crystal's structure and ground state.", "Another structure of this formula, one from Alexandria in space group P-3m1, lies 10 meV per atom below the crystal."]}, "run_times": {"this_property": ["r²SCAN single point with band energies, 2 runs (6 atoms, 256 k-points): 10 s (bands at 56 k-points) and 12 s (bands at 126 k-points) on 4 vCPUs (AMD EPYC).", "r²SCAN single point with band energies (6 atoms, 256 k-points, bands at 320 k-points): 9 s on 16 vCPUs (AMD EPYC).", "BoltzTraP2, band interpolation and Boltzmann transport, 2 runs (6 atoms, 7 bands): 4 s (56 irreducible k-points) and 5 s (126 irreducible k-points) on 4 vCPUs (Intel Xeon).", "Together these used 4.5 vCPU-minutes."]}}